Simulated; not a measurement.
{"formula": "Na2TlCrF8", "space_group": "Cmmm", "property": "band gap", "method": {"name": "HSE06, without phonons or spin–orbit coupling, but for the values that name the coupling", "program": "dft", "known_error": "In our tests on 44 magnetic insulators of 3d metals, HSE06 missed the measured gap, mostly an edge of absorption, by 0.7 eV on average, and was usually too wide."}, "notes": ["Whether the gap is direct is judged in the zone of the magnetic cell, which is twice as large as the crystal's primitive cell and folds its bands.", "Excitations within a partly filled d shell can absorb light far below this gap.", "That is with the moments along c, and is only an estimate, since a magnet's band edges may be other states in the two methods.", "The remaining notes are on the crystal's structure and ground state.", "r²SCAN+U can choose the wrong magnetic order, or give one to a crystal that really has none."], "caution": "The crystal's structure or ground state is in some doubt; see the notes after the results.", "structure": {"cell": {"a": 6.944, "b": 7.16, "c": 6.649}, "sites": [["Na", "4k", 0, 0, 0.2678], ["Tl", "2b", 0.5, 0, 0], ["Cr", "2c", 0.5, 0, 0.5], ["F", "4g", 0.202, 0, 0], ["F", "4h", 0.2297, 0, 0.5], ["F", "8n", 0, 0.3203, 0.2801]], "relaxed_in": "r²SCAN+U (U = 1 eV on Cr)", "starting_structure": "a calculated one from the Alexandria database"}, "values": {"band_gap_eV": 3.29, "gap_type": "indirect", "least_direct_gap_eV": 3.37, "band_gap_with_spin_orbit_eV": 3.3, "sizes_of_the_largest_moments_within_atomic_spheres_μB": {"Cr": 2.4}}, "ground_state": {"method": "r²SCAN+U", "program": "dft", "energy_above_hull_meV_per_atom": 24, "band_gap_eV": 1.8, "band_gap_with_spin_orbit_eV": 1.81, "magnetic_order": "antiferromagnetic", "kind_of_order_is_decided_in_this_method": false}, "notes_on_the_results": {"notes": ["The gap with spin–orbit coupling is HSE06's, plus the 0.01 eV that the coupling adds to the gap in r²SCAN+U on this structure.", "The remaining notes are on the crystal's structure and ground state.", "The magnetic order is undecided, since the lowest states are too close to rank with confidence.", "The gap depends on the order: in r²SCAN+U and on the same k-points, another state, with a net moment of 3.0 μB per formula unit, has a gap that is 0.08 eV narrower."]}, "run_times": {"this_property": ["HSE06 single point with band energies (24 atoms, 18 k-points, bands at 4 k-points, spin-polarised): 38 s on 16 vCPUs (AMD EPYC)."]}}